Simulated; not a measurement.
{"formula": "C14H12CuN4O4", "space_group": "C2/c", "property": "Bader charges", "method": {"name": "r²SCAN+rVV10, with Bader's analysis of the density", "program": "our DFT code", "known_error": "In our tests on over 100 crystals, our DFT code's and VASP's mean charges of an element differed by 0.01 e in the median, and by about 0.3 e at most, in perchlorates, where our DFT code's match a calculation with all the electrons."}, "notes": ["Sites are numbered by element in the order of the structure's list, and are given only where an element's atoms differ by 0.05 e or more.", "A Bader charge is not an oxidation state: in a salt it's usually smaller, and in an alloy it also counts how the atoms share the space.", "Our own script averages the atoms' charges, and gives any maximum of the density on a bond between two like atoms of a non-metal or metalloid to those atoms.", "The remaining notes are on the crystal's structure and ground state.", "r²SCAN binds monovalent Cu in oxides too weakly against divalent Cu and the metal, by about 0.1 eV for each Cu atom in our test against measurement. So it makes Cu₂O unstable against CuO and Cu, though the real one is stable.", "Without a U, the gap in r²SCAN+rVV10 of a compound with moments on an open d shell can be several times too narrow.", "r²SCAN+rVV10 can choose the wrong magnetic order, or give one to a crystal that really has none."], "caution": "The crystal's structure or ground state is in some doubt; see the notes after the results.", "values": {"mean_charges_e": {"Cu": 1.17, "C": 0.5, "O": -1.24, "N": -1.33, "H": 0.18}, "charges_of_unlike_sites_e": {"C1": 1.07, "C2": 1.71, "C3": 0.43, "C4": 0.4, "C5": -0.04, "C6": -0.04, "C7": -0.03, "O1": -1.28, "O2": -1.21, "N1": -1.3, "N2": -1.36, "H1": 0.18, "H2": 0.54, "H3": 0.1, "H4": 0.09, "H5": 0.1, "H6": 0.05}, "mean_basin_volumes_Å3": {"Cu": 11.6, "C": 9.6, "O": 16.2, "N": 14.0, "H": 5.5}}, "structure": {"cell": {"a": 21.352, "b": 5.137, "c": 13.875, "beta": 116.45}, "sites": [["Cu", "4a", 0, 0, 0], ["C", "8f", 0.0327, 0.4508, 0.1465], ["C", "8f", 0.1121, 0.0627, 0.4565], ["C", "8f", 0.1272, 0.2339, 0.1786], ["C", "8f", 0.146, 0.4358, 0.2498], ["C", "8f", 0.1835, 0.1601, 0.4792], ["C", "8f", 0.2098, 0.3867, 0.5393], ["C", "8f", 0.2241, 0.0252, 0.4402], ["O", "8f", 0.0832, 0.1111, 0.8883], ["O", "8f", 0.0854, 0.1674, 0.5133], ["N", "8f", 0.0563, 0.2456, 0.1141], ["N", "8f", 0.0858, 0.4299, 0.7284], ["H", "8f", 0.0206, 0.5182, 0.3878], ["H", "8f", 0.0822, 0.2782, 0.774], ["H", "8f", 0.1587, 0.0803, 0.1702], ["H", "8f", 0.1779, 0.4913, 0.5689], ["H", "8f", 0.1958, 0.4888, 0.3142], ["H", "8f", 0.2028, 0.1494, 0.8935]], "relaxed_in": "r²SCAN+rVV10", "starting_structure": "a measured one from the Crystallography Open Database"}, "ground_state": {"method": "r²SCAN+rVV10", "program": "our DFT code", "energy_above_hull_meV_per_atom": 207, "magnetic_order": "ferromagnetic", "kind_of_order_is_decided_in_this_method": false}, "notes_on_the_results": {"notes": ["The basins leave out 3% of the cell, where the density is under 0.001 electrons per bohr³.", "The remaining notes are on the crystal's structure and ground state.", "The magnetic order is undecided, since the lowest states are too close to rank with confidence."]}, "run_times": {"this_property": ["Our DFT code, r²SCAN+rVV10 single point with Bader charges (70 atoms, 60 k-points, spin-polarised): 1.7 min on 16 vCPUs (AMD EPYC)."]}}